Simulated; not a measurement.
{"formula": "Hf3SnO8", "space_group": "P2", "property": "elastic stiffness", "method": {"name": "r²SCAN, from the stresses under strains of about 1% with the atoms relaxed, at 0 K", "program": "dft", "known_error": "In our tests of r²SCAN on semiconductors and insulators without moments, the bulk modulus was typically 6% from the measured one (167 crystals), and the shear modulus 4%, mostly too high (57)."}, "notes": ["The constants are the independent ones, in Voigt's notation, with x along a and y in the plane of a and b.", "The first three moduli are a polycrystal's, as Hill's means of Reuss's and Voigt's bounds, and they give the sound speeds and the Debye temperature. The hydrostatic bulk modulus is a single crystal's, in the limit of zero pressure. The minimum conductivity is Cahill's estimate of what vibrations alone would carry in the same solid fully disordered, at high temperature, and isn't the crystal's.", "An elastically stable crystal can still have unstable vibrations.", "The values leave out spin–orbit coupling.", "The remaining notes are on the crystal's structure and ground state.", "The gap in r²SCAN is typically 20 to 30% too narrow, by our tests."], "structure": {"cell": {"a": 4.882, "b": 5.728, "c": 5.217, "beta": 90.51}, "sites": [["Hf", "1a", 0, 0, 0], ["Hf", "1b", 0, 0.6424, 0.5], ["Hf", "1c", 0.5, 0.4998, 0], ["Sn", "1d", 0.5, 0.1474, 0.5], ["O", "2e", 0.2208, 0.7115, 0.83], ["O", "2e", 0.231, 0.9239, 0.329], ["O", "2e", 0.2729, 0.4225, 0.3251], ["O", "2e", 0.2752, 0.2105, 0.8249]], "relaxed_in": "r²SCAN", "starting_structure": "a calculated one from the Materials Project"}, "values": {"bulk_modulus_GPa": 191, "shear_modulus_GPa": 82.2, "young_modulus_GPa": 216, "poisson_ratio": 0.31, "elastically_stable": true, "elastic_constants_GPa": {"C11": 308, "C12": 172, "C13": 170, "C22": 263, "C23": 90.2, "C33": 321, "C44": 62.9, "C55": 109, "C66": 110, "C15": -2.4, "C25": -13.6, "C35": -3.7, "C46": -3.8}, "density_g_per_cm3": 8.9, "hydrostatic_bulk_modulus_GPa": 186, "bulk_modulus_bounds_GPa": [186, 195], "shear_modulus_bounds_GPa": [77.4, 87.1], "universal_anisotropy_index": 0.67, "bulk_over_shear_modulus": 2.32, "young_moduli_along_x_y_z_GPa": [153, 166, 228], "linear_compressibilities_along_x_y_z_per_TPa": [0.61, 2.73, 2.03], "longitudinal_sound_speed_km_per_s": 5.81, "transverse_sound_speed_km_per_s": 3.04, "mean_sound_speed_km_per_s": 3.4, "debye_temperature_K": 440, "minimum_lattice_thermal_conductivity_W_per_m_K": 1.3}, "ground_state": {"method": "r²SCAN", "program": "dft", "energy_above_hull_meV_per_atom": 34, "magnetic_order": "none"}, "run_times": {"this_property": ["r²SCAN relaxation in a fixed cell for the elastic constants, 8 runs (12 atoms, 128 k-points): from 23 s (3 steps) to 77 s (5 steps) on 4 vCPUs, summing to 6.4 min.", "r²SCAN relaxation in a fixed cell for the elastic constants (12 atoms, 128 k-points, 5 steps): 18 s on 16 vCPUs (AMD EPYC).", "Together these used 30 vCPU-minutes."]}}